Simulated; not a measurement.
{"formula": "La2Pd3ZnSn4", "space_group": "P-4m2", "property": "optical response and colour of a metal", "method": {"name": "r²SCAN", "program": "dft", "known_error": "In our tests on 21 metals, its reflectance near 633 nm missed the measured one by 4 percentage points in the median, but by 19 to 28 in copper, TiN and AuAl₂, and in an earlier test by 38 in VN."}, "notes": ["The spectrum is that of independent particles, without local fields or spin–orbit coupling. The free electrons' damping isn't calculated, but taken as 0.1 eV. The transitions between bands are smeared by 0.1 eV, and their lifetimes, which would smooth peaks and dips, are left out.", "A reflectance is a flat surface's at normal incidence, and the colour is that of its mirror reflection in daylight. They and ε are means over polarisations. The film is free-standing and has that mean ε, and the sunlight is AM1.5G. The sphere is far smaller than the wavelength, and a value for a range is a mean over photon energy.", "r²SCAN misplaces the f levels of La, so the transitions from or to them are unreliable.", "The lowest plasmon is taken as the first energy at which ε₁ rises through zero with an ε₂ under 2, or under 5 if that zero is sharp. The strongest peak of energy loss can lie far higher. Over 8 eV ε₁ often grazes zero, so the plasmon can be many eV wide, and another zero could have counted. Its energy hasn't been tested against measurement."], "structure": {"cell": {"a": 4.55, "c": 11.004}, "sites": [["La", "2g", 0, 0.5, 0.2438], ["Pd", "1a", 0, 0, 0], ["Pd", "2g", 0, 0.5, 0.6298], ["Zn", "1b", 0.5, 0.5, 0], ["Sn", "1c", 0.5, 0.5, 0.5], ["Sn", "1d", 0, 0, 0.5], ["Sn", "2g", 0, 0.5, 0.868]], "relaxed_in": "r²SCAN", "starting_structure": "a calculated one from the Alexandria database"}, "values": {"unscreened_plasma_energy_of_free_electrons_eV": 4.57, "least_unscreened_plasma_energy_over_polarisations_eV": 3.41, "polarisation_of_plasmon_and_onset": "across c", "lowest_plasmon_eV": 12.54, "interband_onset_eV": null, "reflectance_percent": {"450 nm": 45, "550 nm": 49, "633 nm": 53, "650 nm": 53}, "permittivity_at_633_nm": {"ε1": -2.2, "ε2": 17}, "interband_ε2": {"0.5 eV": 54, "0.75 eV": 29, "1 eV": 21, "1.25 eV": 16, "1.5 eV": 14, "2 eV": 17, "3 eV": 11, "5 eV": 8.0}, "plasmonic_quality_−ε1/ε2_at_633_nm": 0.12, "colour_CIELAB": {"L*": 76, "a*": 2, "b*": 5, "C*": 5}, "sunlight_absorbed_by_an_opaque_piece_percent": 44, "daylight_through_a_10_nm_film_percent": 31, "width_of_hyperbolic_range_eV": 0.0, "absorption_of_a_small_sphere_in_water_um2_per_um3": {"400 to 700 nm": 19, "700 to 1350 nm": 7.7}, "mean_interband_ε2_from_800_to_2500_nm": 24}, "ground_state": {"method": "r²SCAN", "program": "dft", "energy_above_hull_meV_per_atom": 7, "magnetic_order": "none"}, "notes_on_the_results": {"notes": ["The free electrons' plasma energy is 4.57 eV (5.1 across c and 3.4 along c). The plasmon is given for light polarised across c, where the crystal conducts best. That polarisation's ε₁ first rises through zero at 1.50 eV, but with an ε₂ of 16 that is too damped to count as a plasmon. The lowest zero that is sharp, or has little loss, is the plasmon at 12.54 eV.", "Up to 8 eV, the mean ε₂ of the transitions between bands has a local peak of 19 at 1.8 eV. For light polarised across c, the ε₂ of the transitions between bands is already over 1 at 0.3 eV, the lowest energy that is looked at, so no onset is given. A clear window, in which it stays under 1 just above the plasmon, is looked for only where the plasmon lies under 5 eV.", "At 633 nm, by axis, ε is −3.9 + 20i across c and 1.3 + 12i along c. Depending on the polarisation, it reflects 58% across c and 44% along c, a contrast of 14 points.", "The absorption of a small sphere of it in water has no strong, clear peak between 0.5 and 5 eV, but rises to 61 μm² per μm³ by 5 eV. The sphere's plasmon needs ε₁ near −3.5 and a small ε₂.", "From 1.79 eV to 3.03 eV, ε₁ is negative for one polarisation and positive for another, and that is the widest of several such stretches. But to count as hyperbolic it has to be larger in size than ε₂ in both, and no such range is 0.05 eV wide. Within that stretch it comes nearest at 2.28 eV, where ε is −3.4 + 14i across c and 2.9 + 11i along c."]}, "run_times": {"this_property": ["r²SCAN single point with independent-particle optics (10 atoms, 256 k-points, 128-point k-mesh for the optics, 178 bands, k·p interpolation between the k-points): 2.7 min on 4 vCPUs (AMD EPYC)."]}}